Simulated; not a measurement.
{"formula": "VRu2Ir", "space_group": "P1", "property": "plasma frequency and Fermi velocity", "method": {"name": "r²SCAN", "program": "The DFT code and BoltzTraP2 26.3.1", "known_error": "In our tests on 28 metals, its plasma frequencies missed the measured ones by 13% in the median and were mostly too high, most of all in the magnets Fe and FeSn, at 1.7 and 2.6 times the measured."}, "notes": ["BoltzTraP2 interpolated the bands from 2756 irreducible k-points. The sums over the Fermi surface are at 300 K, without spin–orbit coupling. The plasma frequency is Drude's, unscreened. All electrons are taken to have one mean free path λ, which isn't calculated. Correlations that make electrons heavier are left out."], "structure": {"cell": {"a": 5.068, "b": 5.083, "c": 5.385, "alpha": 106, "beta": 105.36, "gamma": 115.17}, "sites": [["V", "1a", 0, 0, 0], ["V", "1a", 0.4426, 0.9154, 0.3565], ["Ru", "1a", 0.0077, 0.9926, 0.4957], ["Ru", "1a", 0.4317, 0.922, 0.8523], ["Ru", "1a", 0.5052, 0.49, 0.4951], ["Ru", "1a", 0.9278, 0.4142, 0.3383], ["Ir", "1a", 0.5104, 0.5002, 0.0086], ["Ir", "1a", 0.9324, 0.4233, 0.8493]], "relaxed_in": "r²SCAN", "starting_structure": "a calculated one from the Open Quantum Materials Database"}, "values": {"plasma_frequency_eV": 4.25, "rms_fermi_velocity_1e5_m_per_s": 3.94, "resistivity_times_mean_free_path_1e-16_ohm_m2": 11.9, "lowest_plasma_frequency_eV": 3.73, "highest_plasma_frequency_eV": 4.69, "resistivity_times_mean_free_path_along_best_axis_1e-16_ohm_m2": 10.7, "resistivity_times_mean_free_path_along_worst_axis_1e-16_ohm_m2": 13.5}, "ground_state": {"method": "r²SCAN", "program": "dft", "energy_above_hull_meV_per_atom": 6, "magnetic_order": "none"}, "notes_on_the_results": {"notes": ["The plasma frequency is 4.69 eV at 2° from the normal to the ab plane, 4.27 at 7° from [110] and 3.73 at 7° from [1−10], with a root mean square of 4.25. On their own k-mesh, these sums have 0.61 states per eV and atom at the Fermi level.", "The resistivity times λ is 10.7 × 10⁻¹⁶ Ω m² at 7° from the normal to the ab plane, 11.8 at 15° from [110] and 13.5 at 18° from b, with a harmonic mean of 11.9."]}, "run_times": {"this_property": ["r²SCAN single point with band energies, 7 runs (8 atoms, 448 k-points): from 22 s (bands at 365 k-points) to 38 s (bands at 1,015 k-points) on 16 vCPUs (AMD EPYC), summing to 3.4 min.", "BoltzTraP2, band interpolation and Boltzmann transport, 3 runs (8 atoms): from 7 s (8 bands, 365 irreducible k-points) to 54 s (9 bands, 2,756 irreducible k-points) on 4 vCPUs (AMD EPYC), summing to 71 s.", "Together these used 59 vCPU-minutes."]}}